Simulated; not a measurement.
{"what": "Modifying a surface, as before an etch: added Cl, on bare CoSi₂(111), ending in a Si–Co–Si trilayer", "coverage": "18 Cl atoms in the cell, which is 16.4 per nm², or 2 for each (1×1) cell of the unreconstructed face", "series": "The coverage changes, through 1, 4, 9, 14 and 18 in the cell.", "method": "Plane-wave PAW DFT in our DFT code, with a smooth cutoff centred on 570 eV, a shifted 3×3 mesh, a dipole correction, and Gaussian smearing of 0.2 eV, extrapolated to zero. Slabs and gases were relaxed in r²SCAN+rVV10. RPBE and rev-vdW-DF2 are single points on the r²SCAN+rVV10 structures and lattice, and of those only rev-vdW-DF2 has dispersion. The cell keeps the untreated lattice, so a modified layer can be strained. Energies have no zero-point, thermal or spin–orbit terms, and none is a barrier. Each slab's energy had a search for lower electronic states, spin-polarised ones included. Each gas is the lowest of a few shapes, in each functional's own lowest spin, which needn't be the measured ground state.", "starting_surface": "Co₂₇Si₅₄, over 109.8 Å². The slab was cut from the bulk crystal, with 3 Si–Co–Si trilayers. The lowest is held at the bulk's places.", "search": "Basin hopping with short anneals, on the learned potentials PET-MAD-XS and PET-MAD-S (1.6), which have no spin, tried 24,002 structures, with the added atoms on the surface, in its bonds and beneath it. From the lowest, 200 more were tried on another learned potential. In at least one round the lowest there didn't count, as part of its layer had come off or stood too high. The lowest structures with other added elements were also tried here, first on a learned potential. The surface's own atoms could move, but none was added or lost. A structure didn't count if a molecule had come off, if two like added atoms had bonded, if one lay among the held atoms, or if it stood over 6 Å above the starting top. As that limit had refused lower structures here, a last search of 4,190 more, and then on the other potential, allowed 9 Å. DFT calculated 25 of them and relaxed 16, with PET-MAD-S choosing the optimiser's steps. DFT ranked them without spin, apart from the few that had a search for lower states, and then tried 20 of the others again with spin. The lowest in this cell needn't be the real surface's form, nor one that it can reach.", "known_errors": "This surface's values haven't been checked against measurements. On elemental metals, r²SCAN+rVV10 overbound 14 measured adatoms by a mean 12% of their bonds (0.41 eV), and RPBE erred by 5%. Against nine measured enthalpies of reactions among main-group gases, the bare electronic energies were off by a mean 2% (0.16 eV) in r²SCAN+rVV10, 8% in RPBE, 5% in rev-vdW-DF2 and 2% in HSE06. Against four of tungsten's fluorides, which also lack spin–orbit coupling, r²SCAN+rVV10 overbound by a mean 7% (0.9 eV). Removal energies haven't been checked against measurements, and aren't etch rates. They can jump by several eV between coverages, with how well the hole heals. Of about 1,600 whose remaining atoms another calculation also reached, a fifth were over 10% lower with the rest in its lowest known form. RPBE's removal energies can be far below the others'. In one test each on Si, TiN and HfO₂, relaxing the slabs in RPBE at its own volume raised them by 1, 5 and 19% (up to 0.65 eV), which closed under a fifth of that difference. A second search, twice as hard and from another seed, ended over 0.05 eV a cell above or below the first in 3 of 78 plain overlayers, and in 33 of 76 rebuilt layers. Those 33 differed by a median 3% of the mean reaction energy (0.04 eV), and four by over 10%. On the same structures and one k-point, VASP differed from our DFT code by a mean 0.7% in both 173 reaction energies (0.01 eV) and 100 removal energies (0.03 eV). Lower structures can still have been missed. A rebuilt layer's shift of levels depends on the structure that its search ended in, which all the methods share. In 76 such layers a second search moved it by a mean 22% (0.24 eV) in r²SCAN+rVV10, and by up to 2 eV, with a change of sign. It moved 78 plain overlayers' shifts by a mean 4%, and seven of those by 0.05 to 0.5 eV. ", "doubts": ["Some of these results are doubtful; see the notes after them."], "lowest_structure_in_r²SCAN+rVV10": "Back bonds broken in the cell: 13. Added atoms that lie beneath a neighbour: 0. Atoms other than H, N, O, S and halogens that lie over 1.2 Å from the starting places that they best match: 5 Si (up to 4.7 Å; 3 lifted by over 1.5 Å, and at most 4.2). New bonds among the surface's own atoms: 3 Si–Si. DFT also reached a lower structure, which doesn't count, as Si₂Cl₆ had come off it. The lowest that doesn't count lies 1.28 eV a cell below this one (4% of the first reaction's size).", "reaction_energies_eV (negative is downhill)": [{"reaction": "1/2 Cl₂(g) → Cl(surface)", "mean_from_the_starting_surface": {"r²SCAN+rVV10": -1.67, "RPBE": -1.15, "rev-vdW-DF2": -1.53}, "methods_on_its_sign": "they agree", "mean_from_14_to_18_in_the_cell": {"r²SCAN+rVV10": -0.9, "RPBE": -0.34, "rev-vdW-DF2": -0.91}}, {"reaction": "Cl(g) → Cl(surface)", "mean_from_the_starting_surface": {"r²SCAN+rVV10": -2.98, "RPBE": -2.45, "rev-vdW-DF2": -2.94}, "methods_on_its_sign": "they agree"}, {"reaction": "HCl(g) → Cl(surface) + 1/2 H₂(g)", "mean_from_the_starting_surface": {"r²SCAN+rVV10": -0.71, "RPBE": -0.25, "rev-vdW-DF2": -0.66}, "methods_on_its_sign": "they agree"}], "taking_off_an_atom": {"about": "The energy to take one atom of the surface into the gas, alone or with ligands from within 5 Å. PET-MAD-S ranked up to 12 unlike atoms that have enough within that reach, mostly with only their own and the nearest others, and DFT relaxed what the easiest of those left behind. That had no further search, so each value is an upper bound on its reaction's energy in this cell. A lone atom was taken from a modified site. Bonds and moves are net changes, since a like atom can drop into the hole. Only these products were tried.", "from_this_surface": [{"leaves_as": "Co(g)", "its_unpaired_electrons_in_r²SCAN+rVV10": 3, "energy_eV": {"r²SCAN+rVV10": 5.56, "RPBE": 5.11, "rev-vdW-DF2": 6.0}, "methods_on_the_sign": "they agree", "bonds_cut": {"Co–Si": 4, "Co–Cl": 2}, "atoms_tried": 8, "largest_move_of_the_rest_Å": 0.34}, {"leaves_as": "CoCl₃(g)", "its_unpaired_electrons_in_r²SCAN+rVV10": 4, "energy_eV": {"r²SCAN+rVV10": 2.42, "RPBE": 0.95, "rev-vdW-DF2": 3.06}, "methods_on_the_sign": "they agree", "bonds_cut": {"Si–Cl": 3, "Co–Cl": 2, "Co–Si": 6}, "net_bonds_gained_by_the_rest": {"Si–Si": 2, "Co–Si": 2, "Si–Cl": 1, "Co–Cl": -1}, "its_ligands": "It had 1 of its 3 ligands, but by the net change it left 1 of those behind, and took 3 from other atoms.", "atoms_tried": 9, "largest_move_of_the_rest_Å": 2.35}, {"leaves_as": "SiCl₄(g)", "its_unpaired_electrons_in_r²SCAN+rVV10": 0, "energy_eV": {"r²SCAN+rVV10": -1.62, "RPBE": -3.33, "rev-vdW-DF2": -1.27}, "methods_on_the_sign": "they agree", "bonds_cut": {"Si–Si": 1, "Co–Cl": 1, "Si–Cl": 1}, "net_bonds_gained_by_the_rest": {"Si–Si": 3, "Co–Cl": 1, "Co–Si": 2, "Si–Cl": -1}, "its_ligands": "It had 3 of its 4 ligands, and took 1 from other atoms.", "atoms_tried": 5, "largest_move_of_the_rest_Å": 2.32}], "from_the_starting_surface": [{"leaves_as": "Co(g)", "its_unpaired_electrons_in_r²SCAN+rVV10": 3, "energy_eV": {"r²SCAN+rVV10": 6.18, "RPBE": 5.77, "rev-vdW-DF2": 6.63}, "methods_on_the_sign": "they agree", "bonds_cut": {"Co–Si": 7}, "atoms_tried": 1, "largest_move_of_the_rest_Å": 0.15}]}, "the_modified_layer": {"about": "All in r²SCAN+rVV10, as means over each group. For the surface's own atoms, two numbers are the values before and after the modification. Bonds are judged by distance. A back bond joins two of the starting surface's atoms, other than H and terminal groups, and counts as broken once it's 25% longer or another atom has gone into it. ICOHP (more negative for a stronger covalent bond, and not a bond energy) and the bond order ICOBI come from our DFT code's own, still provisional projection, and compare only between bonds of the same elements. Bader's charges are left out where their basins are in doubt. Löwdin's depend on the projection, and show only trends.", "added_atoms": [{"atoms": "12 Cl, bonded to 1 Si", "height_over_those_Å": 1.1, "Bader_charge_e": -0.75, "Löwdin_charge_e": -0.19, "Cl–Si": {"length_Å": 2.054, "ICOHP_eV": -7.16, "ICOBI": 0.87}}, {"atoms": "4 Cl, bonded to 1 Co and 1 Si", "height_over_those_Å": 1.17, "Bader_charge_e": -0.7, "Löwdin_charge_e": -0.16, "Cl–Co": {"length_Å": 2.314, "range_Å": [2.26, 2.38], "ICOHP_eV": -1.82, "ICOBI": 0.23}, "Cl–Si": {"length_Å": 2.163, "range_Å": [2.13, 2.19], "ICOHP_eV": -5.44, "ICOBI": 0.68}}, {"atoms": "2 Cl, bonded to 3 Co", "height_over_those_Å": 1.18, "Bader_charge_e": -0.5, "Löwdin_charge_e": -0.21, "Cl–Co": {"length_Å": 2.334, "range_Å": [2.25, 2.43], "ICOHP_eV": -1.63, "ICOBI": 0.23}}], "lowest_and_highest_added_atom_over_the_starting_top_Å": [0.4, 5.77], "mean_distance_to_the_nearest_like_added_atom_Å": {"Cl": 3.15}, "the_surface's_atoms": [{"atoms": "6 Co, bonded to 1 Cl of the added atoms", "rise_Å": -0.09, "Bader_charge_e": [-1.02, -0.54], "change_of_Löwdin_charge_e": 0.06, "back_bonds_an_atom": {"before": 7.0, "kept": 5.8, "broken": 1.2}, "kept_back_bonds": {"to": "Si", "length_Å": [2.291, 2.329], "ICOHP_eV": [-1.98, -1.99], "ICOBI": [0.334, 0.357]}}, {"atoms": "2 Co, bonded to 2 Cl of the added atoms", "rise_Å": 0.03, "Bader_charge_e": [-1.02, -0.32], "change_of_Löwdin_charge_e": 0.12, "size_of_the_Hirshfeld_moment_μB": [0, 0.36], "back_bonds_an_atom": {"before": 7.0, "kept": 4.5, "broken": 2.5}, "kept_back_bonds": {"to": "Si", "length_Å": [2.3, 2.314], "ICOHP_eV": [-1.84, -2.2], "ICOBI": [0.303, 0.424]}}, {"atoms": "3 Si, bonded to 1 Cl of the added atoms", "rise_Å": -0.04, "Bader_charge_e": [0.41, 0.96], "change_of_Löwdin_charge_e": 0.34, "back_bonds_an_atom": {"before": 3.0, "kept": 3.0, "new": {"Si": 1.0}}, "kept_back_bonds": {"to": "Co", "length_Å": [2.264, 2.366], "ICOHP_eV": [-2.43, -1.83], "ICOBI": [0.438, 0.333]}}, {"atoms": "1 Si, bonded to 2 Cl of the added atoms", "rise_Å": 1.47, "Bader_charge_e": [0.41, 1.22], "change_of_Löwdin_charge_e": 0.36, "back_bonds_an_atom": {"before": 3.0, "kept": 1.0, "broken": 2.0, "new": {"Si": 1.0}}, "kept_back_bonds": {"to": "Co", "length_Å": [2.265, 2.277], "ICOHP_eV": [-2.43, -3.04], "ICOBI": [0.438, 0.526]}}, {"atoms": "1 lifted Si, bonded to 2 Cl of the added atoms", "rise_Å": 2.49, "Bader_charge_e": [0.41, 1.47], "change_of_Löwdin_charge_e": 0.64, "back_bonds_an_atom": {"before": 3.0, "kept": 0.0, "broken": 3.0, "new": {"Si": 2.0}}}, {"atoms": "1 Si, bonded to 3 Cl of the added atoms", "rise_Å": 1.23, "Bader_charge_e": [0.41, 1.95], "change_of_Löwdin_charge_e": 0.68, "back_bonds_an_atom": {"before": 3.0, "kept": 1.0, "broken": 2.0}, "kept_back_bonds": {"to": "Co", "length_Å": [2.266, 2.224], "ICOHP_eV": [-2.42, -2.96], "ICOBI": [0.438, 0.513]}}, {"atoms": "2 lifted Si, bonded to 3 Cl of the added atoms", "rise_Å": 4.04, "Bader_charge_e": [0.41, 2.21], "change_of_Löwdin_charge_e": 0.98, "back_bonds_an_atom": {"before": 3.0, "kept": 0.0, "broken": 3.0, "new": {"Si": 1.0}}}], "broken_back_bonds_in_the_cell": 13, "the_cell's_net_and_summed_absolute_moments_μB": {"after": [0.63, 1.2]}}, "levels_eV": {"work_function_before_and_after": {"r²SCAN+rVV10": [5.33, 5.83], "RPBE": [5.05, 5.61], "rev-vdW-DF2": [5.3, 5.87]}, "its_change": {"r²SCAN+rVV10": 0.5, "RPBE": 0.56, "rev-vdW-DF2": 0.57}}, "other_structures": {"others_that_r²SCAN+rVV10_relaxed_to_within_0.01_to_0.2_eV_a_cell": 3, "some_with_other_sites_or_bonds (which needn't be the next lowest)": [{"r²SCAN+rVV10_energy_above_this_one_eV_a_cell": 0.09, "added_atoms": "15 Cl bonded to 1 Si; 3 Cl bonded to 3 Co. Broken bonds of the surface's own: 18. New ones: 6."}]}, "structure": {"about": "Relaxed in r²SCAN+rVV10, in Cartesian Å, and without its 36 deepest atoms.", "cell": [[11.259, 0.0, 0.0], [-5.629, 9.75, 0.0], [0.0, 0.0, 27.0]], "added": ["Cl -1.11 9.60 15.36", "Cl 2.95 4.80 14.42", "Cl 4.30 7.80 14.37", "Cl -1.52 6.50 14.33", "Cl 6.18 5.21 14.04", "Cl -3.61 8.84 13.38", "Cl 6.53 0.87 12.77", "Cl 1.42 7.49 12.69", "Cl 8.94 3.51 12.66", "Cl 0.35 1.91 11.63", "Cl 3.59 1.48 11.55", "Cl 3.97 9.16 11.46", "Cl 2.29 4.35 11.23", "Cl -3.41 6.03 11.10", "Cl 5.50 4.04 11.09", "Cl -0.40 5.70 11.08", "Cl -3.85 8.82 10.04", "Cl 7.53 1.92 9.99"], "others": ["Si -1.65 8.45 13.77", "Si 4.36 5.96 13.50", "Si 0.01 8.90 12.08", "Si 4.01 5.65 11.05", "Si -2.04 4.36 10.82", "Si -0.01 2.17 9.61", "Si -0.12 8.70 9.60", "Si 3.72 2.07 9.55", "Si 3.84 8.66 9.46", "Co 1.93 3.59 9.00", "Co 9.26 3.10 8.99", "Co 5.68 3.08 8.98", "Co 0.09 6.42 8.97", "Co -3.77 6.64 8.96", "Co 3.69 6.46 8.95", "Co 7.48 0.03 8.78", "Co -2.17 9.65 8.67", "Co -5.41 9.70 8.65", "Si 1.84 1.49 8.18", "Si 1.85 7.58 8.17", "Si -0.17 4.30 8.16", "Si -1.76 7.39 8.14", "Si 3.96 4.35 8.14", "Si 7.52 4.47 8.13", "Si 5.44 0.97 8.11", "Si 5.52 7.41 8.10", "Si 9.54 0.98 8.08", "Si 5.69 3.22 6.70", "Si 9.33 3.24 6.66", "Si 1.89 3.35 6.66", "Si 0.02 6.47 6.66", "Si -3.75 6.51 6.66", "Si 3.74 6.48 6.61", "Si 1.87 9.69 6.56", "Si -1.83 9.74 6.47", "Si 5.57 9.74 6.46", "Co 1.87 1.09 5.93", "Co -1.86 7.57 5.87", "Co -0.04 4.30 5.86", "Co 3.81 4.30 5.85", "Co 7.51 4.37 5.85", "Co 5.65 1.08 5.84", "Co 1.87 7.54 5.84", "Co 5.63 7.57 5.84", "Co 9.34 1.08 5.82"]}, "notes_on_the_results": {"doubts": ["It's magnetic in r²SCAN+rVV10 (1.2 μB over all atoms) but hardly or not at all in RPBE, so that may be r²SCAN's known excess of magnetism."]}, "run_times": ["r²SCAN+rVV10 relaxation of the starting surface in our DFT code, with other functionals' single points (81 atoms): 1,165 s on 16 vCPUs (AMD EPYC).", "r²SCAN+rVV10 relaxations of a gas in our DFT code, with other functionals' single points, 7 runs (1 to 5 atoms): 29 to 3,170 s each on 8 vCPUs (AMD EPYC).", "relaxations with the treatment undone, on the learned potential PET-MAD-S (1.6): 21 s on 32 vCPUs (AMD EPYC).", "r²SCAN+rVV10 relaxations of the surfaces that products leave behind, in our DFT code, with other functionals' single points, 2 runs (80 to 94 atoms): 651 to 17,848 s each on 32 vCPUs (Intel Xeon).", "basin hopping on the learned potentials PET-MAD-XS and PET-MAD-S (1.6), 3 runs (99 atoms): 2,065 to 5,980 s each on 16 vCPUs (AMD EPYC).", "random changes to structures, with no calculation, 2 runs: 5 to 7 s each on 4 vCPUs (Intel Xeon).", "relaxations with a learned potential, and not DFT, 3 runs (99 atoms): 1 to 41 s each on one shared H100.", "r²SCAN+rVV10 relaxations of a coverage's candidates in our DFT code, with other functionals' single points, 5 runs (99 atoms): 2,636 to 11,883 s each on 32 vCPUs (AMD EPYC 9755, Intel Xeon)."]}